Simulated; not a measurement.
{"formula": "Rb2AgRhCl6", "space_group": "Fm-3m", "property": "band gap under pressure", "method": {"name": "r²SCAN+rVV10, from cells of slightly less and more volume with the shape and atoms relaxed, at 0 K", "program": "dft", "known_error": "In our tests of r²SCAN on nine mostly stiff crystals without moments, the gap's dE/d ln V was on average 1.0 eV from the measured one and its dE/dP 7 meV per GPa, though a soft crystal's error per GPa can be many times that."}, "notes": ["The remaining notes are on the crystal's structure and ground state.", "r²SCAN+rVV10 puts Cu's and Ag's filled d levels too high, so such a compound's gap is typically 1 to 2 eV too narrow, and can close."], "caution": "Some of these results are doubtful; see the notes after them.", "values": {"gap_slope_with_pressure_meV_per_GPa": 11.5, "gap_slope_with_log_volume_eV": -0.47, "least_direct_gap_slope_with_log_volume_eV": -0.47, "hydrostatic_bulk_modulus_GPa": 40.8}, "structure": {"cell": {"a": 9.968}, "sites": [["Rb", "8c", 0.25, 0.25, 0.25], ["Ag", "4a", 0, 0, 0], ["Rh", "4b", 0.5, 0.5, 0.5], ["Cl", "24e", 0.2632, 0, 0]], "relaxed_in": "r²SCAN+rVV10", "starting_structure": "a calculated one from the Open Quantum Materials Database"}, "ground_state": {"method": "r²SCAN+rVV10", "program": "dft", "energy_above_hull_meV_per_atom": 0, "band_gap_eV": 1.03, "magnetic_order": "none"}, "notes_on_the_results": {"notes": ["With 2% less and more volume (steps of 0.02 in ln V), and the shape and atoms relaxed, the pressure changes by +0.86 and −0.77 GPa, which is a bulk modulus of 40.8 GPa.", "The r²SCAN+rVV10 gap changes by +10 meV when squeezed and by −9 meV when stretched, so dE/d ln V is −0.47 eV and dE/dP is 11.5 meV per GPa.", "The gap stays direct, so the least direct gap has nearly the same slope.", "A slope of under 1 eV in the volume is within the method's error, so even its sign is unsure."]}, "run_times": {"this_property": ["r²SCAN+rVV10 relaxation in a fixed cell, 3 runs (10 atoms, 6×6×6 k-mesh): from 5 s (1 step) to 11 s (3 steps) on 16 vCPUs, summing to 21 s.", "r²SCAN+rVV10 single point with band energies, 3 runs (10 atoms, 4×4×4 k-mesh, bands at 8 k-points): 7 to 9 s each on 4 vCPUs (Intel Xeon), summing to 25 s.", "Together these used 7.3 vCPU-minutes."]}}